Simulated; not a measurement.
{"formula": "BaSnO3", "space_group": "Pm-3m", "property": "Mössbauer parameters", "of": {"nucleus": "119Sn"}, "method": {"name": "r²SCAN", "program": "dft", "known_error": "In our tests its isomer shifts missed 27 measured ones by 0.12 mm/s on average, and its splittings were typically a quarter off, and too large for tin(II)."}, "notes": ["The parameters are for atoms at rest. Velocities are for the γ ray of 23.87 keV.", "The isomer shift is against CaSnO₃ or SnO₂, from the density at the nucleus by a straight line that is fitted to the measured shifts of 27 sites. How well it ranks similar crystals hasn't been tested.", "The values leave out spin–orbit coupling.", "The remaining notes are on the crystal's structure and ground state.", "The gap of an oxide of Zn, Cd, In or tetravalent Sn in r²SCAN is often half the real one."], "values": {"sites": {"Sn": {"isomer_shift_mm_per_s": 0.02, "quadrupole_splitting_mm_per_s": 0}}}, "structure": {"cell": {"a": 4.131}, "sites": [["Ba", "1a", 0, 0, 0], ["Sn", "1b", 0.5, 0.5, 0.5], ["O", "3c", 0, 0.5, 0.5]], "relaxed_in": "r²SCAN", "starting_structure": "a calculated one from the Open Quantum Materials Database"}, "ground_state": {"method": "r²SCAN", "program": "dft", "energy_above_hull_meV_per_atom": 0, "magnetic_order": "none"}, "notes_on_the_results": {"notes": ["By Löwdin's projections, Sn's valence shell holds 0.74 s and 1.50 p electrons. These counts move charge from anions to cations, so they compare only between sites with like neighbours, and to about 0.03 electron. In a few test crystals an s electron was worth about +3.6 mm/s of shift, and a p electron −0.4.", "The remaining notes are on the crystal's structure and ground state.", "The crystal's relaxation began in space group Pnma with 20 atoms in the primitive cell, and ended within 0.03 Å of the higher symmetry of space group Pm-3m."]}, "run_times": {"this_property": ["r²SCAN single point with electric field gradients (5 atoms, 9×9×9 k-mesh): 3 s on 4 vCPUs (AMD EPYC).", "r²SCAN single point (5 atoms, 9×9×9 k-mesh): 4 s on 4 vCPUs (AMD EPYC).", "Together these used 28 vCPU-seconds."]}}